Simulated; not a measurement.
{"property": "adsorption energy beyond DFT", "adsorbate": "NH2", "adsorbate_name": "amino radical", "adsorbate_formula": "H2N", "surface": "Mo(110), with half a layer of O in threefold hollows (2×1)", "series": ["Adsorption of NHx on Mo(110), with half a layer of O in threefold hollows (2×1), changing the number of H", "Adsorption of the radicals CH3, NH2, OH and F on Mo(110), with half a layer of O in threefold hollows (2×1), changing the element", "Adsorption of NH2 on metals with adsorbed O, changing the metal, with its usual cover of O", "Adsorption of NH2 on the metals, nitrides and oxides that meet in selective deposition, changing the surface"], "definition": "The energy of the slab with one adsorbate, less those of the relaxed clean slab and the free adsorbate, so that a negative one means binding. It has no zero-point, thermal or spin–orbit term.", "slab": "The slab was cut from the bulk crystal, with 4 atomic layers. The lowest 2 are held at the bulk's places. Its cell has 64 Mo and 8 O, and one adsorbate on one side, which is 0.89 per nm².", "structures": "A value beyond DFT is from single points on r²SCAN+rVV10's lattice and structures, and not at its own minimum. The structure with the adsorbate is the lowest found in which it stays whole, from poses that learned potentials proposed. Its N is bonded to 2 Mo of the surface.", "methods": {"RPA": "Exact exchange and the RPA's correlation on PBEsol's orbitals, with PAW, cutoffs of 570 eV for the orbitals and 200 eV for the response, and the DFT code's own corrections for that cutoff and for the mesh. It takes the whole slab, without spin, in a cell 22 Å high, with a shifted 2×2 mesh, and the free adsorbate in a box, spin-polarised, with 1 unpaired electron. The slab has Fermi–Dirac smearing of 0.1 eV.", "the functionals": "Plane-wave PAW DFT, with a dipole correction and Gaussian smearing of 0.2 eV, extrapolated to none. r²SCAN+rVV10 relaxed the slabs at a cutoff of 570 eV with a Γ-centred 3×3 mesh. rev-vdW-DF2, vdW-DF2 and RPBE each relaxed the lowest structure and its references again, with no search of its own (so a looser form may be lower in it) and with the slab scaled to its own lattice, at 510 eV (570 for vdW-DF2). The free adsorbate is in a box, at Γ with 0.01 eV of smearing. The DFT code's cutoffs are the middle of a smooth edge, and its single points have its search for lower electronic states. The slab's runs have no spin, and that with the adsorbate was tested for a magnetic state."}, "known_errors": {"beyond DFT": "This sort of face and adsorbate is unchecked against measurements. Against 14 measured energies of H, O, I, CH₃, CO and NO on late transition metals, RPA erred by 0.12 eV (6%) on average, which met our marks; r²SCAN+rVV10 erred by 0.54 eV (27%) in the same cases. In tests of convergence alone, a finer mesh or a higher response cutoff moved the RPA by 0.01 eV (1%) on average.", "the functionals": "This sort of face wasn't checked against measurements. On others r²SCAN+rVV10 mostly bound small adsorbates too strongly, with mean errors of 23% for atoms, radicals and CO on bare metals, 31% for other molecules there and 41% on bare conducting compounds. Against the RPA on its own structures, on Cu, Ru, Mo and TiN, r²SCAN+rVV10 bound molecules more strongly by 0.42 eV on average (44%, in 38 cases), and atoms and radicals by 0.45 eV (12%, in 17). rev-vdW-DF2 did so by 21% and 13%. In 70 random cases, two searches that were at least as thorough as this one differed by over 0.05 eV in five (by up to 1.2 eV, or about 50%), and in a sixth only one of them found a minimum with the molecule whole. So a lower structure is missed in a few per cent or more. In 25 cases, 1.3 to 2 times the area moved the energy by 0.02 eV on average (1%), and 0.19 at most. On ten metallic faces two more held layers moved CO's and O's energies by 0.06 eV on average (2%), and by 0.13 at most."}, "notes": ["The pattern of O is borrowed from W(110)."], "adsorption_energy_eV": {"RPA": -3.32, "r²SCAN+rVV10": -3.53, "rev-vdW-DF2": -3.56, "vdW-DF2": -3.0, "RPBE": -2.85}, "agreement": "All the methods agree on the sign.", "structure": {"about": "In Å, from the slab's nearest atom, with z along the outward normal.", "cell_ang": [[10.891, 0.0, 0.0], [-3.63, 10.268, 0.0], [0.0, 0.0, 25.0]], "adsorbate": ["N -2.49 0.27 0.47", "H -1.77 0.45 1.17", "H -3.36 0.08 0.98"], "nearest_atoms_of_the_slab": ["O 0.00 0.00 0.00", "Mo -2.50 1.73 -1.13", "Mo -1.54 -0.86 -1.11", "O -5.55 0.01 -0.04", "Mo -4.19 -0.97 -1.20", "O -0.96 2.60 -0.01", "O -4.68 -2.58 -0.03", "Mo -5.09 1.64 -1.17", "Mo 0.39 1.63 -1.16", "Mo -3.25 0.39 -3.40"]}, "run_times": ["the RPA on PBEsol's orbitals, in the DFT code, 2 runs (72 to 75 atoms): 186 to 190 s each on one H200.", "the RPA on PBEsol's orbitals, for the free adsorbate, in the DFT code (3 atoms): 16 s on one H100."]}